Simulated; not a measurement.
{"material": "amorphous Si₇₈Al₂₂ oxynitride with 62% N", "family": "silicate glasses and oxynitrides", "design": {"base": "Si", "second": "Al", "second_percent": 22, "third": null, "third_percent": 0, "fourth": null, "fourth_percent": 0, "nitrogen": 62}, "nominal_atomic_percent": {"Al": 9.01, "N": 36.62, "O": 22.44, "Si": 31.93}, "method": "One cell of this glass, which learned potentials quenched from the melt and DFT then relaxed. One cell's values scatter about the glass's. Springs kept the hot anions from pairing. So fast a quench leaves more disorder than a real glass has, and the composition may really crystallise or unmix. VASP then calculated the cells in r²SCAN+rVV10 at one k-point, without spin. A cell counts as relaxed if no force is over 0.15 eV/Å. A learned potential proposes how the ions follow a strain or a field, and directions in which it slides are pinned. That can leave one cell's modulus a fifth too high. The moduli are Voigt's averages, an upper bound. Neighbours are counted within 1.32 times the cation's usual distance to its three nearest anions, and their means are over the cations. The mean bond length averages each kind of bond's median. The formation energy is from the elements' crystals and molecules, whose runs had their own cutoff and k-meshes, with no correction. The electrons' responses are plain r²SCAN's. The spectrum is of independent electrons on a finer mesh, with the empty bands raised by HSE06's shift. Tauc's line is fitted where α is 30,000 to 200,000 per cm, and no gap is given where it ends well below the cells' lowest transitions. The index is at 633 nm, from ε∞ in a finite field, with that spectrum's dispersion.", "check_against_measurements": {"summary": "Against measurements on dense films and bulk glasses of oxides and oxynitrides, this method's mean error, and its root-mean-square error in a change, were: density 1% low and 5% (45 cases); Young's modulus 18% low and 21% (29 cases); index 1% high and 3% (34 cases); dielectric constant κ 3% low and 37% (76 cases); Tauc gap 13% low and 23% (31 cases, and 1 with no value). Over amorphous materials of all sorts, they were 1% high and 2% for 50 bond lengths, and 1% high and 13% for 53 coordination numbers. No formation energy or thermal conductivity was compared.", "properties": {"density": {"bar": "met", "least_change_taken_as_resolved": "12%"}, "Young's modulus": {"bar": "missed, with an error in a change of 21% (23% among films), against a bar of 11% and 64% for predicting no change", "least_change_taken_as_resolved": "26%"}, "refractive index": {"bar": "missed, with an error in a change of 4.1% among films, against a bar of 3.5% and 19% for predicting no change", "least_change_taken_as_resolved": "7%"}, "dielectric constant κ": {"bar": "missed, with an error in a change of 37% (45% among films), against a bar of 15% and 90% for predicting no change", "least_change_taken_as_resolved": "45%"}, "Tauc gap": {"bar": "missed, with an error in a change of 23%, against a bar of 9% and 39% for predicting no change", "least_change_taken_as_resolved": "26%"}, "mean bond length": {"bar": "missed, with an error in a change of 2.7% among films, against a bar of 2% and 22% for predicting no change", "least_change_taken_as_resolved": "4%"}, "mean coordination number": {"bar": "missed, with an error in a change of 13% (15% among films), against a bar of 10% and 69% for predicting no change", "least_change_taken_as_resolved": "17%"}}}, "atoms_in_the_cell": {"Al": 9, "N": 37, "O": 22, "Si": 32}, "density_g_per_cm3": 2.793, "youngs_modulus_gpa": 164.546, "mean_coordination": 4.024, "mean_bond_length_angstrom": 1.739, "formation_energy_ev_per_atom": -1.723, "bulk_modulus_gpa": 115.622, "shear_modulus_gpa": 65.151, "failures": [], "structure_from_the_learned_potential": {"cubic_cell_side_angstrom": 10.631, "positions_angstrom": {"Al": [[10.301, 8.544, 4.128], [3.018, 5.956, 5.109], [1.885, 8.842, 5.947], [7.601, 0.525, 6.765], [0.048, 4.601, 8.638], [9.891, 9.83, 7.564], [10.347, 2.951, 3.748], [2.157, 2.146, 1.827], [10.218, 2.147, 0.577]], "N": [[8.205, 5.304, 0.015], [3.995, 10.494, 9.447], [1.957, 5.459, 0.941], [4.316, 4.787, 5.797], [0.095, 4.552, 4.613], [0.563, 3.091, 2.078], [2.463, 0.779, 3.102], [4.505, 2.629, 8.062], [10.069, 5.676, 2.004], [0.145, 9.53, 5.727], [8.58, 2.237, 10.279], [6.612, 7.683, 3.658], [1.369, 5.927, 8.794], [5.575, 8.899, 8.261], [8.136, 9.913, 8.158], [1.395, 6.776, 5.984], [6.563, 3.472, 1.298], [8.663, 3.812, 3.39], [2.981, 7.628, 10.281], [7.708, 1.297, 2.431], [3.989, 1.941, 5.413], [7.049, 1.562, 8.112], [3.56, 3.492, 1.846], [7.876, 7.86, 6.437], [2.092, 1.28, 8.264], [8.974, 9.375, 3.202], [5.899, 3.1, 3.741], [9.733, 5.545, 7.195], [6.745, 4.163, 9.034], [6.286, 3.159, 6.215], [9.342, 6.759, 4.51], [7.742, 7.099, 8.775], [10.008, 1.176, 3.896], [2.276, 8.559, 7.73], [6.678, 0.169, 10.446], [4.398, 6.517, 1.963], [1.237, 1.548, 5.675]], "O": [[0.046, 3.033, 7.868], [9.326, 0.799, 6.478], [8.193, 7.629, 1.325], [6.541, 0.585, 5.344], [2.573, 5.302, 3.585], [1.353, 1.638, 0.148], [10.286, 7.989, 7.874], [6.967, 5.566, 5.152], [6.54, 9.662, 2.147], [1.619, 9.758, 10.082], [10.361, 0.325, 8.884], [4.08, 7.288, 4.711], [5.242, 8.65, 0.323], [5.087, 1.27, 1.806], [10.577, 7.084, 10.621], [2.913, 10.021, 5.063], [5.454, 6.22, 10.092], [2.3, 3.624, 6.854], [4.03, 9.025, 2.85], [1.367, 8.711, 3.465], [10.631, 4.043, 10.392], [9.964, 0.527, 1.281]], "Si": [[7.434, 2.962, 2.732], [2.654, 9.702, 3.343], [4.518, 7.211, 0.35], [7.607, 3.646, 10.502], [2.66, 1.083, 4.8], [3.192, 5.216, 2.115], [5.712, 1.927, 5.116], [5.102, 2.907, 2.021], [6.244, 2.985, 7.939], [9.176, 0.376, 2.674], [10.472, 0.567, 5.348], [1.306, 2.383, 7.181], [8.935, 6.971, 7.576], [5.531, 9.695, 9.723], [9.544, 5.251, 3.538], [3.854, 3.32, 6.532], [9.221, 6.493, 0.772], [3.715, 1.257, 8.588], [10.541, 5.787, 5.696], [0.528, 4.582, 1.248], [6.941, 5.821, 9.564], [6.508, 0.487, 1.498], [7.111, 8.515, 7.92], [1.235, 7.19, 7.707], [5.862, 4.43, 5.179], [1.159, 0.564, 9.553], [7.629, 8.564, 2.55], [1.57, 6.597, 10.368], [4.819, 7.62, 3.313], [7.847, 0.863, 9.406], [2.847, 9.049, 9.277], [7.577, 7.071, 4.962]]}}, "structure_relaxed_by_dft": {"cubic_cell_side_angstrom": 10.616, "positions_angstrom": {"Al": [[10.293, 8.524, 4.106], [3.02, 5.951, 5.116], [1.879, 8.813, 5.929], [7.585, 0.534, 6.752], [0.028, 4.587, 8.635], [9.869, 9.809, 7.538], [10.339, 2.941, 3.741], [2.163, 2.133, 1.802], [10.208, 2.154, 0.561]], "N": [[8.202, 5.304, 0.021], [3.993, 10.479, 9.446], [1.949, 5.46, 0.95], [4.31, 4.789, 5.804], [0.093, 4.53, 4.613], [0.569, 3.081, 2.074], [2.469, 0.786, 3.097], [4.502, 2.652, 8.065], [10.05, 5.674, 2.01], [0.137, 9.506, 5.714], [8.573, 2.236, 10.253], [6.607, 7.673, 3.645], [1.347, 5.918, 8.797], [5.555, 8.886, 8.261], [8.115, 9.905, 8.141], [1.391, 6.759, 5.977], [6.556, 3.478, 1.29], [8.649, 3.799, 3.388], [2.985, 7.611, 10.265], [7.7, 1.294, 2.424], [3.983, 1.936, 5.424], [7.04, 1.576, 8.098], [3.55, 3.49, 1.827], [7.848, 7.834, 6.432], [2.101, 1.276, 8.261], [8.967, 9.359, 3.185], [5.88, 3.099, 3.728], [9.705, 5.522, 7.181], [6.758, 4.172, 9.01], [6.29, 3.159, 6.198], [9.331, 6.748, 4.511], [7.733, 7.094, 8.773], [10.013, 1.168, 3.871], [2.275, 8.543, 7.717], [6.679, 0.158, 10.434], [4.389, 6.505, 1.966], [1.233, 1.534, 5.679]], "O": [[0.03, 3.023, 7.866], [9.299, 0.793, 6.444], [8.166, 7.63, 1.306], [6.534, 0.58, 5.329], [2.573, 5.287, 3.593], [1.36, 1.631, 0.144], [10.261, 7.97, 7.85], [6.942, 5.564, 5.114], [6.519, 9.659, 2.161], [1.622, 9.732, 10.075], [10.36, 0.312, 8.845], [4.075, 7.289, 4.708], [5.247, 8.627, 0.339], [5.074, 1.278, 1.777], [10.57, 7.102, 0.012], [2.904, 10.003, 5.055], [5.448, 6.205, 10.081], [2.281, 3.618, 6.855], [4.025, 9.014, 2.835], [1.373, 8.684, 3.456], [10.608, 4.03, 10.385], [9.951, 0.526, 1.254]], "Si": [[7.423, 2.956, 2.723], [2.654, 9.694, 3.333], [4.512, 7.194, 0.356], [7.607, 3.646, 10.481], [2.656, 1.086, 4.799], [3.183, 5.205, 2.117], [5.701, 1.926, 5.109], [5.094, 2.915, 2.01], [6.238, 2.996, 7.923], [9.171, 0.374, 2.654], [10.453, 0.561, 5.329], [1.293, 2.367, 7.184], [8.912, 6.946, 7.565], [5.522, 9.674, 9.727], [9.528, 5.237, 3.538], [3.837, 3.326, 6.538], [9.212, 6.498, 0.778], [3.724, 1.27, 8.601], [10.527, 5.764, 5.692], [0.526, 4.574, 1.255], [6.936, 5.822, 9.56], [6.498, 0.492, 1.495], [7.091, 8.505, 7.916], [1.236, 7.173, 7.703], [5.844, 4.424, 5.172], [1.162, 0.55, 9.536], [7.615, 8.562, 2.54], [1.567, 6.595, 10.362], [4.816, 7.613, 3.307], [7.832, 0.863, 9.387], [2.856, 9.032, 9.261], [7.567, 7.064, 4.95]]}}, "run_times": ["melt and quench on the learned potential PET-MAD-S 1.6 (with VASP's single points, to correct its pressure), 6 runs (98 to 103 atoms): 5,755 to 8,914 s each on 4 vCPUs (AMD EPYC).", "r²SCAN+rVV10 relaxation in VASP, 6 runs (98 to 103 atoms): 141 to 464 s each on 16 vCPUs (AMD EPYC, Intel Xeon).", "r²SCAN response to a field in VASP, 4 runs (100 to 103 atoms): 812 to 1,146 s each on 16 vCPUs (AMD EPYC).", "r²SCAN+rVV10 force constants in VASP, 4 runs (100 to 103 atoms): 398 to 527 s each on 16 vCPUs (AMD EPYC, Intel Xeon).", "r²SCAN+rVV10 elastic constants in VASP, 6 runs (98 to 103 atoms): 512 to 840 s each on 16 vCPUs (AMD EPYC, Intel Xeon).", "HSE06 levels in VASP, 4 runs (100 to 103 atoms): 141 to 181 s each on 16 vCPUs (AMD EPYC).", "r²SCAN optical spectrum in VASP, 4 runs (100 to 103 atoms): 244 to 407 s each on 16 vCPUs (AMD EPYC, Intel Xeon)."]}